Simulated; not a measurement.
{"formula": "PbBr2", "space_group": "Pnma", "property": "relaxed structure and ground state", "method": {"name": "r²SCANh", "program": "dft", "in_general": "The crystal is relaxed with density functional theory in a plane-wave PAW code, using r²SCANh, a hybrid of r²SCAN with a tenth of exact exchange, with spin. DFT starts from a learned potential's guess (PET-MAD or PET-OMat) where that lies near the starting structure, and from the starting structure too where the guess goes far. A few collinear magnetic orders are tried wherever a moment survives, and the relaxation keeps the starting symmetry unless such an order lowers it. All this is at 0 K, for perfectly ordered crystals, without zero-point energy, spin–orbit coupling, a Hubbard U or long-range dispersion forces. Here r²SCAN relaxes each crystal first and searches its magnetic orders. r²SCANh then relaxes it again on a coarser k-mesh, and its energy is corrected to the usual mesh by the change that r²SCAN shows between the two. That leaves an error of about 2 meV per atom in an insulator, and up to 20 in a metal. Where both functionals give a crystal no moments and a gap of over 0.15 eV, and r²SCAN shows that the coarser mesh displaces its structure, that is corrected in the same way.", "caveats": ["Spin–orbit coupling, which is left out, may narrow this gap. In our tests on 186 insulators with lead, pooled over methods from PBE and r²SCAN to hybrids and G₀W₀, it took 0.3 eV off the gap in the median, and up to 1.4."]}, "values": {"volume_Å3_per_atom": 31.54, "density_g_per_cm3": 6.44, "formation_energy_eV_per_atom": -1.082, "band_gap_eV": 4.12, "least_direct_gap_eV": 4.25, "magnetic_order": "none"}, "structure": {"cell": {"a": 8.144, "b": 4.739, "c": 9.805}, "sites": [["Pb", "4c", 0.2328, 0.25, 0.0795], ["Br", "4c", 0.0122, 0.25, 0.8438], ["Br", "4c", 0.1418, 0.25, 0.417]], "relaxed_in": "r²SCANh", "starting_structure": "a measured one from the Crystallography Open Database", "before_relaxation": {"space_group": "Pnma", "cell": {"a": 8.068, "b": 4.767, "c": 9.466}, "sites": [["Pb", "4c", 0.235, 0.25, 0.087], ["Br", "4c", 0.02, 0.25, 0.83], ["Br", "4c", 0.14, 0.25, 0.43]]}}, "measured": ["Measured at an unlisted temperature: a = 8.068 Å, b = 4.767 Å and c = 9.466 Å (Wyckoff, Crystal Structures, volume 1, 1963; COD 9009196). The relaxed volume is 3.9% larger. In the measured cell, the relaxed fractional coordinates put every atom within 0.15 Å of its measured place."], "notes_on_the_results": {"notes": ["Relaxed PbBr₂: space group Pnma, 12 atoms in the primitive cell, 31.54 Å³ per atom, 6.44 g/cm³", "Neighbours: Pb has 7 Br at 2.93 to 3.39 Å. Br1 has 3 Pb (1 at 2.93 and 2 at 3.19 Å). Br2 has 4 Pb (2 at 3.03, 1 at 3.33 and 1 at 3.39 Å).", "Formation energy: −1.082 eV per atom, from fcc Pb (space group Fm-3m) and solid Br₂ (space group Cmce).", "Magnetism: no moments.", "r²SCAN had relaxed the crystal to 31.57 Å³ per atom.", "Band gap (r²SCANh): 4.12 eV, indirect, from a point near k = (0, 0.33, 0) to a point near k = (0.42, 0, 0.4). The least direct gap is 4.25 eV, at a point near k = (0.42, 0, 0.4). Spin–orbit coupling, which is left out, may narrow this gap. In our tests on 186 insulators with lead, pooled over methods from PBE and r²SCAN to hybrids and G₀W₀, it took 0.3 eV off the gap in the median, and up to 1.4. On this structure r²SCAN's gap is 3.54 eV, and its least direct gap is 3.67 eV. Here k is in the reciprocal axes of the conventional cell."]}, "run_times": {"this_calculation": ["r²SCAN single point, 3 runs (12 atoms): from 3 s (8 k-points) to 38 s (45 k-points, spin-polarised) on 4 vCPUs, summing to 49 s.", "r²SCAN relaxation (12 atoms, 45 k-points, 6 steps): 31 s on 4 vCPUs (AMD EPYC).", "r²SCAN relaxation (12 atoms, 108 k-points, 2 steps): 10 s on 16 vCPUs (AMD EPYC).", "r²SCANh relaxation (12 atoms, 8 k-points, 4 steps): 75 s on 16 vCPUs (AMD EPYC).", "r²SCAN single point with band energies, 2 runs (12 atoms, 45 k-points): 5 s (bands at 43 k-points) and 11 s (bands at 56 k-points) on 16 vCPUs.", "r²SCAN single point with band energies, 2 runs (12 atoms, 45 k-points): 10 s (bands at 25 k-points) and 11 s (bands at 32 k-points) on 4 vCPUs (AMD EPYC).", "r²SCANh single point with band energies (12 atoms, 16 k-points, bands at 5 k-points): 49 s on 16 vCPUs (AMD EPYC).", "Together these used 47 vCPU-minutes."]}}